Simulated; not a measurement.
{"formula": "La2ZnTe", "space_group": "Cmcm", "property": "magnetic ground state among collinear orders", "method": {"name": "r²SCAN+rVV10", "program": "dft", "known_error": "On metals with no moment on V to Ni or in an f shell in our tests, it told rightly whether a magnet has a net moment or is an antiferromagnet in 4 of 7, gave moments to 7 of 18 that have no magnetic order, and made weak magnets' moments several times too large. Its competing phases and elements may have used any of our builds. Put on one zero, their energies agreed within 0.13 meV per atom in nine of ten, but about one magnetic run in fifty ended in another state."}, "notes": ["The moments are spins alone, and a site's is that within a sphere whose radius is about 0.4 of its atom's shortest bond.", "A label such as La1 counts that element's sites, in the structure's order.", "The values with spin–orbit coupling rest on a further run, with no atom moved and the spins started along c. All the others leave it out.", "r²SCAN+rVV10 can give a metal moments that are too large, or that the real one lacks, and can choose the wrong order."], "caution": "Some of these results are doubtful; see the notes after them.", "values": {"magnetic_order": "antiferromagnetic", "kind_of_order_is_decided_in_this_method": true, "net_moment_μB_per_formula_unit": 0.0, "site_moments_μB": {"La1": [0.26, -0.26], "La2": [0.09, -0.09], "Zn": [0.05, -0.05]}, "with_spin_orbit": {"sizes_of_spin_moments_μB": {"La": {"from": 0.09, "to": 0.26}}}, "without_it_on_the_same_k_points": {"sizes_of_spin_moments_μB": {"La": {"from": 0.09, "to": 0.27}}}, "list_of_orders": [{"order": "the ground state's order (spins opposed in all of the La1–La1 pairs at 9.82 Å)", "energy_meV_per_magnetic_atom": -11.3}, {"order": "parallel spins", "energy_meV_per_magnetic_atom": 0}, {"order": "no moments", "energy_meV_per_magnetic_atom": 29}]}, "structure": {"cell": {"a": 4.43, "b": 24.702, "c": 4.552}, "sites": [["La", "4c", 0, 0.0619, 0.25], ["La", "4c", 0, 0.3259, 0.25], ["Zn", "4c", 0, 0.4641, 0.25], ["Te", "4c", 0, 0.1935, 0.25]], "relaxed_in": "r²SCAN+rVV10", "starting_structure": "a calculated one from the Alexandria database"}, "ground_state": {"method": "r²SCAN+rVV10", "program": "dft", "energy_above_hull_meV_per_atom": 68}, "notes_on_the_results": {"notes": ["By their coarse meshes of k-points, the list's energies can be several meV off.", "Spins are parallel out to 9.64 Å, and opposed in all of the La1–La1 pairs at 9.82 Å and in none at 9.96 Å. The spins form (010) layers 3.1 to 9.3 Å apart, two up and two down.", "This is the lowest state found from nine collinear starts. The list's distances and energies, per magnetic atom, are from rougher runs with fewer k-points, on the structure relaxed from parallel spins. With the two compared states relaxed and with the full k-points, this state lies 10.1 meV per magnetic atom below parallel spins. The atoms that count as magnetic here are half of the La."]}}